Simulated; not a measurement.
{"formula": "CdZn3Se4", "space_group": "P-43m", "property": "point defect", "of": {"defect": "F on Se's site"}, "method": {"name": "HSE06 supercell at one k-point, with the atoms held where r²SCAN left them after a search in PBEsol, and corrected for its size", "program": "VASP 6.6.1, with our DFT code for the band gap and the permittivities, and pydefect 0.10.1 for the correction", "known_error": "Twenty donors' levels were 0.13 eV from measured ones on average, but the eight deeper than 0.1 eV were 0.3 off and the worst 1.2."}, "notes": ["Only the nearest neighbours are listed, so longer bonds may be left out.", "The remaining notes are on the crystal's structure and ground state.", "The gap in r²SCAN is typically 20 to 30% too narrow, by our tests."], "caution": "The crystal's structure or ground state is in some doubt; see the notes after the results.", "structure": {"cell": {"a": 5.783}, "sites": [["Cd", "1a", 0, 0, 0], ["Zn", "3c", 0, 0.5, 0.5], ["Se", "4e", 0.2615, 0.2615, 0.2615]], "relaxed_in": "r²SCAN", "starting_structure": "a calculated one from the Materials Project"}, "values": {"host_band_gap_eV": 2.1, "stable_charges": [1, -1], "transition_levels": [{"charges": "+1/-1", "above_valence_band_eV": 1.96, "below_conduction_band_eV": 0.14}]}, "ground_state": {"method": "r²SCAN", "program": "our DFT code", "energy_above_hull_meV_per_atom": 14, "magnetic_order": "none"}, "notes_on_the_results": {"notes": ["Charges from +1 to −1 were calculated, in a supercell of 48 atoms whose images lie 10.0 Å apart. There, at one mean-value k-point, away from Γ, VASP relaxed 13 defect structures with PBEsol, and then, with r²SCAN, the best at each charge that the defect held. A relaxation stops, often at its first step in the second functional, once it is predicted to gain under 4 meV more in the first or 8 meV in the second, and that gain is counted. One that runs out of steps may have up to 50 meV left. The size correction (after Kumagai and Oba) uses a static permittivity of 9.7.", "VASP then ran HSE06 on three of the defect's structures and on the perfect cell, with the atoms held. Those are the states that were stable in r²SCAN or might become so, and the hybrid hasn't tested any other charge. The valence-band top is the perfect cell's highest level, moved by r²SCAN's step from its k-point to the true top, and the gap of 2.1 eV is HSE06's by our DFT code.", "As the Fermi level rises through the gap, the defect's charge goes from +1 to −1. (+1/−1) lies 1.96 eV above the valence-band top and 0.14 eV below the conduction-band bottom. It takes more than one electron at once (negative U), and there the charge 0 lies 0.12 eV higher by a hydrogen-like estimate.", "Counting from the valence-band top, the study from r²SCAN's energies, in the same gap, has (+1/−1) at 1.79 eV.", "At a charge of +1, it has 2 Zn at 2.17 Å and 1 Cd at 2.47 Å, where Se had 3 Zn at 2.47 Å and 1 Cd at 2.62 Å (of which 1 Zn is now 3.73 Å away), and lies 0.7 Å off the site. At a charge of −1, it has 2 Zn at 2.03 Å and 1 Cd at 2.65 Å, where Se had 3 Zn at 2.47 Å and 1 Cd at 2.62 Å (of which 1 Zn is now 3.35 Å away), and lies 1.3 Å off the site, and one Cd atom has moved 1.0 Å towards the defect's site.", "The remaining notes are on the crystal's structure and ground state.", "Learned potentials relaxed some other structures of this formula and put them higher, and DFT didn't calculate them, so one may still be lower."]}, "run_times": {"this_property": ["Our DFT code, r²SCAN single point (8 atoms, 54 k-points): 6 s on 4 vCPUs (Intel Xeon).", "Our DFT code, HSE06 single point (8 atoms, 54 k-points): 16 s on 16 vCPUs (Intel Xeon).", "Our DFT code, r²SCAN single point with band energies (8 atoms, 5×5×5 k-mesh, bands at 4 k-points): 6 s on 4 vCPUs (Intel Xeon).", "Our DFT code, r²SCAN DFPT Γ-point phonons, permittivity and Born charges with their ground state (8 atoms, 5×5×5 k-mesh, 7×7×7 k-mesh for the density and further k-points of its own for the field's response): 54 s on 16 vCPUs (Intel Xeon).", "pydefect, finite-size charge corrections, 20 runs: 2 to 5 s each on 4 vCPUs (AMD EPYC), summing to 66 s.", "Its runs, timed or not, include those on the perfect crystal, and the semilocal search for the defect's structures."]}}